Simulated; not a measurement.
{"formula": "BaYMn2O5", "space_group": "P4/nmm", "property": "relaxed structure and formation energy", "method": {"name": "r²SCAN+U (U = 1.7 eV on Mn)", "program": "dft", "known_error": "On oxides and halides with a U in our tests, it missed measured formation enthalpies by 0.03 eV per atom and volumes by 1% on average. Its competing phases and elements may have used any of our builds. Put on one zero, their energies agreed within 0.13 meV per atom in nine of ten, but about one magnetic run in fifty ended in another state."}, "notes": ["A learned potential took the relaxation's first steps, and DFT finished it. No distortion of lower symmetry was looked for, except any that an order of spins or orbitals brings, so the crystal may be unstable against one.", "The hull is built from a list of measured and predicted phases of these elements, in the same method. Most of those were relaxed by a learned potential and then loosely by DFT, which in a few left the potential's cell as it was.", "The energies of the metals with a U, and of O₂, F₂ and Cl₂, each have a shift that is fitted to measured formation enthalpies.", "A label such as Mn1 counts that element's sites, in the structure's order.", "The formation energy is relative to bcc Ba, hcp Y (ferromagnetic in r²SCAN, unlike the real metal; the moments lower that metal by about 40 meV per Y atom), Mn's fitted energy and O₂'s fitted energy.", "r²SCAN+U can choose the wrong magnetic order, or give one to a crystal that really has none."], "caution": "Some of these results are doubtful; see the notes after them.", "structure": {"origin_choice": 2, "cell": {"a": 5.564, "c": 7.611}, "sites": [["Ba", "2a", 0.75, 0.25, 0], ["Y", "2b", 0.75, 0.25, 0.5], ["Mn", "2c", 0.25, 0.25, 0.2604], ["Mn", "2c", 0.25, 0.25, 0.7253], ["O", "2c", 0.25, 0.25, 0.9952], ["O", "8j", 0.0063, 0.0063, 0.6841]], "relaxed_in": "r²SCAN+U (U = 1.7 eV on Mn)", "before_relaxation": {"source": "a measured one from the Crystallography Open Database", "space_group": "P4/nmm", "origin_choice": 2, "cell": {"a": 5.547, "c": 7.65}, "sites": [["Ba", "2a", 0.75, 0.25, 0], ["Y", "2b", 0.75, 0.25, 0.5], ["Mn", "2c", 0.25, 0.25, 0.2543], ["Mn", "2c", 0.25, 0.25, 0.7255], ["O", "2c", 0.25, 0.25, 0.9931], ["O", "8j", 0.009, 0.009, 0.6837]]}}, "values": {"formation_energy_eV_per_atom": -2.836, "energy_above_hull_meV_per_atom": 0, "band_gap_eV": 0.0, "states_at_fermi_level_per_eV_per_atom": 0.07, "unenhanced_sommerfeld_coefficient_mJ_per_K2_per_mol_of_atoms": 0.16, "density_g_per_cm3": 5.86, "volume_Å3_per_atom": 13.09, "magnetic_order": "antiferromagnetic", "kind_of_order_is_decided_in_this_method": false, "net_moment_μB_per_formula_unit": 0.0, "dimensions_of_bonding": 3, "is_polar": false, "nearest_neighbours_Å": {"Mn–O": 1.94, "Y–O": 2.42, "Ba–O": 2.78}, "neighbours": {"Ba": "12 O (4 at 2.78 and 8 at 3.11 Å) [BaO₁₂ cuboctahedron]", "Y": "8 O at 2.42 Å [YO₈ cube]", "Mn1": "5 O (1 at 2.02 and 4 at 2.06 Å) [MnO₅ square pyramid]", "Mn2": "5 O (4 at 1.94 and 1 at 2.05 Å) [MnO₅ square pyramid]", "O1": "2 Mn at 2.02 and 2.05 Å (180° apart) and 4 Ba at 2.78 Å", "O2": "2 Mn at 1.94 and 2.06 Å (159° apart), 2 Y at 2.42 Å and 2 Ba at 3.11 Å"}, "shortest_distances_of_other_pairs_Å": {"Y–Mn": 3.27, "Ba–Mn": 3.42, "Mn–Mn": 3.54, "Ba–Y": 3.81, "Ba–Ba": 3.93, "Y–Y": 3.93}, "lowest_mixture_of_other_formulas": [{"formula": "BaYMnO4", "space_group": "Pnma", "share_of_atoms": 0.778, "formation_energy_eV_per_atom": -3.072, "structure_is_by_analogy": true}, {"formula": "MnO", "space_group": "Fm-3m", "share_of_atoms": 0.222, "formation_energy_eV_per_atom": -1.97, "structure_is_from": "the Materials Project"}], "energy_above_that_mixture_meV_per_atom": -9}, "measured": ["Measured at an unlisted temperature: a = 5.547 Å and c = 7.650 Å (Millange et al., Materials Research Bulletin 34, 1, 1999; COD 1521322). The relaxed volume is 0.1% larger. In the measured cell, the relaxed fractional coordinates put every atom within 0.05 Å of its measured place.", "The measured magnetic order is ferrimagnetic, down to 100 K, by neutron diffraction (Mcallister and Attfield, Journal of Materials Chemistry, 1998).", "The measured Curie temperature is 167 K (quoted by Mcallister and Attfield, Journal of Materials Chemistry, 1998).", "A real order can be non-collinear, or repeat over a longer distance than any of the few arrangements that are calculated.", "Measured: saturation moment per atom 0.1056 μB (powder, magnetization).", "Measured: volume 13.08 Å³/atom (diffraction)."], "notes_on_the_results": {"notes": ["The states at the Fermi level are averaged over about 0.1 eV. Its bands overlap so little that this average may be what gives it most of them, so they and the Sommerfeld coefficient are only rough.", "Through its 12 O, Ba shares faces with 4 Ba, 2 Y and 8 Mn, and corners with 4 Ba and 8 Y. Through its 8 O, Y shares faces with 2 Ba, edges with 4 Y and 8 Mn, and corners with 8 Ba. Through its 5 O, each Mn shares faces with 4 Ba, edges with 4 Y, and corners with 5 Mn (Mn–O–Mn 159 to 180°).", "Another structure of this formula, one from the Materials Project in space group P4/mmm, lies 1 meV per atom below the crystal, which counts as a tie, and has nearly the same volume.", "The relaxed crystal is itself among the listed phases, one from the Materials Project, and the Materials Project or the COD lists a sample in its space group.", "The Mn ions lie on a symmetry axis and, by a rough count from the net moment, may have their d level partly filled, and no run started from a Jahn–Teller distortion that alternates from ion to ion. So r²SCAN+U could have missed a gap that needs such a distortion, or an order of the orbitals or charges.", "Occupations of the d shells' natural orbitals, out of 1 for each spin, with U = 1.7 eV on Mn: Mn1, majority 1.00, 0.99 × 2, 0.95, 0.91 and minority 0.13, 0.11, 0.06 × 2, 0.05; Mn2, majority 1.00, 0.99 × 2, 0.95, 0.57 and minority 0.22, 0.15, 0.08 × 3.", "The electrons with a U may settle in several states, and this is the lowest that a search found in this cell.", "It has no gap, as the valence and conduction bands overlap, by at least 0.17 eV.", "The crystal comes out as a metal with its U, which suits insulators: a U favours moments, and an order of charges or orbitals that would open a gap can be missed."]}, "run_times": {"relaxation_and_ground_state": ["r²SCAN+U single point, 12 runs (18 atoms, spin-polarised): from 9 s (36 k-points) to 31 s (108 k-points, light settings) on 4 vCPUs, summing to 4.1 min.", "r²SCAN+U single point, 14 runs (spin-polarised): from 10 s (18 atoms, 180 k-points, light settings) to 45 s (36 atoms, 90 k-points, light settings) on 16 vCPUs (AMD EPYC), summing to 5.0 min.", "r²SCAN+U search for the lowest filling of the orbitals, 2 runs (18 atoms, 18 k-points, spin-polarised, light settings): 17 to 36 s each on 4 vCPUs (AMD EPYC).", "r²SCAN+U relaxation, 8 runs (spin-polarised): from 14 s (18 atoms, 72 k-points, 8 steps) to 52 s (18 atoms, 150 k-points, 11 steps) on 16 vCPUs (AMD EPYC), summing to 4.0 min.", "r²SCAN+U single point with band energies, 3 runs (18 atoms, 392 k-points, spin-polarised): from 26 s (bands at 15 k-points) to 68 s (bands at 316 k-points) on 16 vCPUs (AMD EPYC), summing to 2.2 min.", "Together these used 3.3 vCPU-hours."]}}